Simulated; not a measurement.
{"formula": "CaFeO2", "space_group": "P-42_1m", "property": "pair of antisites", "of": {"defect": "Ca and Fe on each other's sites", "charge": 0}, "method": {"name": "r²SCAN+U (U = 2.5 eV on Fe) supercell, relaxed in a fixed cell", "program": "dft", "known_error": "It wasn't checked against measurement; in our tests larger cells changed it by up to 0.52 eV, and may change it by more where the two atoms aren't neighbours or leave their sites."}, "notes": ["Two nearby atoms of unlike elements, from among Ca and Fe, were exchanged in an antiferromagnetic supercell of 64 atoms that repeats every 10.3 Å, and all atoms were relaxed in the fixed cell.", "Only the neutral defect was calculated, though in a crystal with a gap a charged one may cost less.", "The remaining notes are on the crystal's structure and ground state.", "In our tests on oxides, the gap in r²SCAN with a U missed measured ones by 0.5 eV on average, and was about as often too wide as too narrow.", "r²SCAN+U can choose the wrong magnetic order, or give one to a crystal that really has none."], "caution": "Some of these results are doubtful; see the notes after them.", "values": {"energy_to_exchange_two_nearby_atoms_eV": 1.85}, "structure": {"cell": {"a": 5.507, "c": 3.379}, "sites": [["Ca", "2c", 0, 0.5, 0.4164], ["Fe", "2a", 0, 0, 0], ["O", "4e", 0.222, 0.722, 0.8883]], "relaxed_in": "r²SCAN+U (U = 2.5 eV on Fe)", "starting_structure": "a calculated one from the Materials Project"}, "ground_state": {"method": "r²SCAN+U", "program": "dft", "energy_above_hull_meV_per_atom": 35, "magnetic_order": "antiferromagnetic"}, "notes_on_the_results": {"notes": ["The cheapest pair is Ca–Fe (3.39 Å), whose exchange takes 1.85 eV.", "The mean distance to the atoms that were nearest to each site goes from 2.41 to 2.25 Å with Fe on Ca's site (6 O, which end at 2.04 to 2.38 Å) and from 2.00 to 2.19 Å with Ca on Fe's site (4 O). The distances that shorten by 0.4 Å or more, to under 3.6 Å, are 1 Ca–O from 3.58 to 3.15 Å, 1 Fe–O from 3.58 to 3.14 Å and 2 O–O from 3.82 to 3.35 Å.", "The exchanged atoms' moments: Fe −3.4 μB, against −3.3 on its own site. Each is counted in a sphere whose size follows the atom's shortest bond, so part of a change can come from that. The crystal's gap in r²SCAN+U is 2.28 eV, and the swap leaves no level deep in it, and no free electrons or holes. Its filled levels lie up to about 0.2 eV above the valence band.", "With a U, electrons can settle in several states. Those beside the swap weren't fully searched, and no start moved an electron between atoms, so a lower state may have been missed.", "A learned potential (PET-OMat) gave DFT its first guesses, and found no other low minimum by pushing the atoms around this pair, leaving aside any in which it goes back. Also relaxed: Ca–Fe (3.09 Å), 0.08 eV higher.", "The remaining notes are on the crystal's structure and ground state.", "The lowest calculated mixture of competing phases rests on the fitted energy of Fe, with which that metal's compounds are usually off by 0.1 eV for each of its atoms, and seldom by over 0.3. Alloys and other metal-rich compounds of Fe are left out in r²SCAN+U, and one of them might lower the mixture."]}, "run_times": {"this_property": ["The learned potential PET-OMat, relaxations of a supercell with an antisite pair (64 atoms, 2 defect positions): 29 s on 16 vCPUs (Intel Xeon).", "r²SCAN+U relaxation in a fixed cell, 3 runs (64 atoms, 2×2×2 k-mesh, spin-polarised, 5 steps): 49 to 89 s each on 16 vCPUs (Intel Xeon), summing to 3.7 min.", "r²SCAN+U single point, 4 runs (64 atoms, spin-polarised): from 44 s (2×2×2 k-mesh) to 80 s (3×3×3 k-mesh) on 16 vCPUs, summing to 4.2 min.", "r²SCAN+U single point, 2 runs (16 atoms, spin-polarised): 15 s (32 k-points) and 19 s (108 k-points) on 4 vCPUs (Intel Xeon).", "Together these used 2.3 vCPU-hours.", "Its runs, timed or not, include those on the perfect crystal."]}}